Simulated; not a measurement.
{"material": "amorphous Ge₁₁Se₈₁S₈", "nominal_atomic_percent": {"Ge": 11.0, "S": 8.0, "Se": 81.0}, "how_its_cells_were_made": "A learned potential (a NEP) cooled 6 melts of about 100 atoms (starting temperature 1200 K) at 0.7 K/ps, under 0.3 GPa, and another, PET-MAD, annealed them. VASP, in r²SCAN+rVV10 without spin, then relaxed each glass's atoms and volume at 0 K. The melts were cooled under a load, which was chosen to bring six trial glasses near their measured densities. So fast a quench leaves more disorder than a real glass has, and the composition may really crystallise or unmix.", "cell": "Number 2 of 6. One cell's values scatter about the glass's.", "atoms_in_the_cell": {"Ge": 11, "S": 8, "Se": 81}, "structure": {"method": "A learned potential's quench, last relaxed in r²SCAN+rVV10 by our DFT code.", "cubic_cell_side_angstrom": 14.579, "positions_angstrom": {"Ge": [[14.47, 13.28, 5.73], [11.87, 13.56, 3.49], [13.71, 7.45, 8.63], [10.31, 12.41, 0.63], [14.0, 4.86, 4.04], [2.67, 5.68, 2.88], [14.25, 10.31, 6.53], [7.73, 9.66, 8.15], [4.6, 13.65, 11.15], [10.39, 1.78, 5.24], [7.27, 10.82, 14.35]], "S": [[12.67, 0.04, 10.62], [9.17, 4.37, 7.18], [9.53, 7.86, 10.59], [0.58, 0.21, 7.23], [13.95, 14.34, 3.82], [11.36, 8.75, 10.71], [1.71, 0.38, 0.75], [1.45, 6.95, 12.33]], "Se": [[4.15, 11.7, 12.46], [5.27, 10.19, 3.07], [8.29, 2.46, 11.08], [8.54, 2.31, 6.68], [12.33, 6.13, 2.96], [7.85, 2.28, 3.16], [2.25, 11.94, 9.44], [8.88, 7.6, 8.49], [3.28, 6.58, 13.65], [3.53, 8.83, 3.98], [0.36, 9.84, 14.03], [0.24, 3.59, 12.63], [13.17, 12.51, 10.7], [5.73, 4.89, 8.9], [0.78, 5.78, 8.29], [8.91, 10.41, 12.69], [4.7, 4.69, 3.62], [3.35, 13.39, 3.46], [7.04, 7.5, 12.92], [3.76, 4.28, 13.66], [5.08, 1.07, 5.67], [1.4, 11.48, 5.39], [5.01, 12.01, 4.46], [12.47, 2.25, 6.24], [12.83, 0.45, 12.86], [3.24, 7.87, 9.06], [12.17, 11.0, 1.1], [7.43, 12.92, 7.37], [11.96, 7.83, 7.02], [1.26, 4.53, 1.3], [6.98, 13.81, 11.11], [12.83, 7.09, 10.8], [9.23, 11.51, 7.97], [7.49, 0.05, 8.96], [10.56, 4.28, 8.89], [3.7, 0.81, 14.37], [4.52, 0.87, 3.43], [12.67, 12.09, 6.74], [0.75, 13.18, 0.02], [8.57, 8.33, 3.01], [8.34, 11.66, 1.74], [7.22, 2.72, 0.98], [1.37, 1.79, 5.83], [8.95, 9.31, 5.07], [3.61, 13.83, 9.0], [9.51, 1.5, 12.89], [12.52, 4.57, 5.89], [0.32, 9.52, 8.68], [13.33, 7.25, 1.09], [1.44, 5.83, 4.88], [1.66, 11.07, 0.9], [9.22, 4.59, 10.8], [3.41, 2.51, 6.61], [10.62, 6.23, 13.43], [4.78, 3.18, 10.22], [11.39, 8.09, 0.14], [10.14, 3.03, 3.26], [2.85, 7.86, 1.93], [11.91, 11.18, 3.43], [0.18, 3.01, 2.75], [1.62, 9.1, 12.09], [6.05, 8.79, 0.03], [0.88, 12.43, 11.29], [7.77, 0.81, 14.28], [12.62, 2.76, 12.88], [8.19, 6.0, 3.31], [4.96, 6.75, 10.12], [14.14, 3.84, 8.88], [5.96, 10.28, 9.62], [10.28, 14.0, 5.2], [5.62, 12.53, 14.13], [11.03, 14.51, 1.49], [6.23, 5.65, 2.08], [9.86, 12.58, 12.89], [13.41, 8.49, 5.29], [3.25, 0.84, 12.07], [6.72, 9.34, 6.05], [8.4, 5.9, 14.05], [5.65, 3.78, 12.34], [4.35, 9.75, 8.02], [0.88, 2.84, 10.5]]}}, "density": {"method": "The volume that VASP's r²SCAN+rVV10 gave after the learned potential's quench.", "known_error": "It was about 4% under the measured density in 32 chalcogenide glasses and films.", "g_per_cm3": 3.99}, "thermal_conductivity": {"method": "Calculated by the harmonic theory of Allen and Feldman, in r²SCAN+rVV10 without spin, by our plane-wave PAW DFT code. That relaxed the cell's atoms again at its volume, to 0.003 eV/Å, and found its force constants by perturbation theory, at 300 eV and Γ. They were interpolated to 4×4×4 wavevectors, with the long-ranged forces of the Born charges. A mode's diffusivity sums its couplings to the others by the heat flux, and we gave that sum's delta function a Gaussian's standard deviation of 0.37 meV, which is four spacings of the lower half of the modes. The modes have Bose–Einstein statistics, and the structure is frozen at every temperature. Anharmonicity, the long free paths of sound waves, any electrons' heat and a film's interfaces are left out.", "known_error": "It usually reads low, and it failed its check on changes. For about 35 chalcogenide glasses and films at room temperature, it gave a median of about 0.75 of the measured value, and 0.6 to 1.15 for eight in ten. Most bulk selenides read about 0.7, as did Ge₂Sb₂Te₅, the best-measured film, while one laboratory's films and two Te-rich glasses mostly read high. It followed the changes among bulk Ge–Ga–Se glasses, but among like tellurides it did worse than assuming none. Other temperatures are unchecked, and many such glasses soften or crystallise below 600 K.", "at_300_k_w_per_m_k": 0.121, "along_x_y_and_z_at_300_k_w_per_m_k": [0.115, 0.132, 0.116], "by_temperature_w_per_m_k": {"100 K": 0.113, "150 K": 0.117, "200 K": 0.119, "250 K": 0.12, "300 K": 0.121, "400 K": 0.121, "500 K": 0.122, "600 K": 0.122}}, "dielectric_response": {"method": "Perturbation theory in r²SCAN+rVV10 by our DFT code, on one shifted k-point, with the ions' part from the harmonic modes at Γ. One soft mode can dominate that part in a cell.", "known_error": "These weren't checked against measurements, and defect levels in a quenched cell's gap can inflate them. In 99 chalcogenide cells the electronic constant was a median 6% above that of a method in VASP, and the static one 9%.", "electronic_dielectric_constant": 6.44, "static_dielectric_constant": 7.58, "mean_born_charges_e": {"Ge": 2.36, "S": -0.51, "Se": -0.27}}, "run_times": ["r²SCAN+rVV10 relaxation, perturbation theory with a field and Allen–Feldman sums in our DFT code (100 atoms): 1,147 s on 16 vCPUs (AMD EPYC)."]}